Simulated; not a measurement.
{"film": "amorphous Na₂Si₂O₅", "guest": "Bi", "charge": "+1", "method": "Plane-wave PAW DFT in our DFT code, at Γ, in fixed periodic cells with one added atom of the guest. Many starts were proposed by a learned potential, and r²SCAN found every structure here, with a cutoff of 330 eV, coarse grids and a held total spin. Energies are single points at those structures, with a free spin and the program's search for lower electronic states, in r²SCAN, r²SCAN+rVV10 and PBEsol at 570 eV, and in HSE06 and DD-PBE0 at 510 eV. (The cutoffs are smooth, and the program's warnings quote their upper ends, 10% higher.) Another method may prefer another site, spin or path than r²SCAN's. DD-PBE0 is PBE0 with 1/ε∞ of exact exchange, here 0.44. A full shell with a wide gap was tested for a magnetic state only in r²SCAN. There is no spin–orbit coupling, and no thermal or zero-point term. A cell's highest filled and lowest empty Kohn–Sham levels are given where they lie at the guest, shifted for its images, which can put them outside the gap.", "cells": "The film is modelled by 6 periodic cells, with no surface, which were chosen from 8 for a low energy, a wide gap and few dangling bonds. First the learned potential PET-MAD-S 1.6 quenched them from the melt at a median rate of about 70 K/ps, with springs to keep hot anions from pairing. r²SCAN, in an earlier build of our DFT code, then aged each by keeping whichever of over 100 local disturbances lowered it, and r²SCAN+rVV10 relaxed it to zero stress. This record uses 2 of them.", "check_against_measurements": "This film and charge haven't been checked. In the method's main check, which it missed, singly charged ions' barriers in SiO₂ and As₂Se₃ were about a quarter too low. Six looser comparisons were from 56% too low to 31% too high, and four disputed or doubtful measurements were missed by factors of 2 to 9.", "known_errors": "Cells' barriers scatter by a median 21% of their mean. A missed chain leaves a barrier too high, and a missed site too low. Searched twice as hard from another seed, 11 barriers under 2.8 eV moved by a mean of 7% (37% at worst). Higher ones are usually too high: 11 moved by a mean of 12% (39% at worst), mostly downwards. The RPA, at r²SCAN's structures, differed from 113 full shells' barriers by a mean of 4%, and VASP's r²SCAN from 14 barriers by 1%. In cells four times as large, 9 barriers at charge +1 moved by a mean of 1.4%, and 3 other saddles weren't found again. Real films have rarer and deeper traps, and other defects, than a few small cells do.", "film_alone": {"atoms_in_a_cell": {"Na": 24, "O": 60, "Si": 24}, "density_g_per_cm3": 2.49, "r²SCAN_permittivity_at_Γ_as_a_median_of_three_cells": {"static": 5.92, "optical": 2.27}, "gap_at_Γ_eV": {"r²SCAN": 4.28, "r²SCAN+rVV10": 4.16, "PBEsol": 3.69, "HSE06": 5.36, "DD-PBE0": 8.0}}, "definitions": "A cell's barrier is the highest top on the lowest chain of hops found that takes the guest from its lowest site to a site at least 10 Å away, and counts from the lowest site. The search, in r²SCAN, pulled the guest from the low sites in many directions, ran elastic bands between some of them, converged the saddles that mattered, and relaxed to both sides of each. The other methods were run only at the first site and r²SCAN's one or two highest tops, so they can miss their own highest. It's that atom's own barrier, with no field and no other defect. The charge is the whole cell's, and the barrier has no correction for its images. The film's strain energy is that of its atoms as they stand, with the guest taken away, over the untouched film. Its lasting change compares the last site with the first, each emptied and relaxed. Two of the film's atoms count as bonded up to 0.33 Å over their covalent radii's sum, unless both are Si, Ge, B or P and they share two or more N, O or C neighbours. A bond is listed as broken or made only if their distance also changes by over 0.5 Å, and a metal's contacts with metals, Si or Ge aren't listed.", "this_charge's_mean_energy_over_the_stablest_at_mid-gap_eV": {"r²SCAN": 0.11, "HSE06": 0.32}, "mean_barrier_eV": {"r²SCAN": 2.25, "r²SCAN+rVV10": 2.22, "PBEsol": 2.11, "HSE06": 2.29, "DD-PBE0": 2.32}, "methods_spread_percent_of_r²SCAN's": 9, "methods_agree_on_the_cells'_order": true, "rates": {"about": "log₁₀ of the rate a second of such a move, from each method's mean barrier, with an assumed prefactor of 10¹³ a second, no field, and the film and the charge unchanged. An error of 0.2 eV is 1.5 powers of ten at 400 °C.", "100 °C": {"r²SCAN": -17.4, "r²SCAN+rVV10": -17.0, "PBEsol": -15.5, "HSE06": -17.9, "DD-PBE0": -18.3, "r²SCAN's_slowest_and_fastest_cells": [-19.3, -15.4]}, "400 °C": {"r²SCAN": -3.8, "r²SCAN+rVV10": -3.6, "PBEsol": -2.8, "HSE06": -4.1, "DD-PBE0": -4.4, "r²SCAN's_slowest_and_fastest_cells": [-4.9, -2.7]}}, "by_cell": {"cell 1": {"search": "10 paths that a learned potential proposed, 129 pulls and 10 bands met 127 sites and 39 converged saddles, in 10,125 force calls, of which the last 4,042 gained little or nothing.", "barrier_eV": {"r²SCAN": 2.1, "r²SCAN+rVV10": 2.1, "PBEsol": 1.85, "HSE06": 2.04, "DD-PBE0": 2.12}, "r²SCAN": {"lowest_site": {"film's_bonds_changed": {"broken": {"Na–O": 9}, "made": {"Na–O": 5}}, "neighbours_Å": "O 2.19, O 2.29, O 2.70, Na 3.12, Na 3.23, Na 3.48", "guest's_Bader_charge_e": 0.63, "cell's_moment_μB": 0, "highest_filled_level": {"over_the_film's_valence_edge_eV": 1.7, "share_on_the_guest": 0.6}, "film's_strain_energy_eV": 2.0, "atoms_within_3.6_Å_of_the_guest_xyz": "O 1.48 0.69 -1.46; O -0.30 -1.82 -1.35; O 0.97 2.32 0.97; Na -1.16 2.90 -0.10; Si 0.85 1.36 -2.76; Na -1.34 -2.51 1.52; Si 1.25 1.76 2.43; O -0.12 1.23 3.09; Na 2.89 -1.08 -1.29; Si 0.40 -3.19 -1.01; Na -3.46 0.26 -0.25; O 2.36 0.50 2.53; O -0.17 2.60 -2.36"}, "highest_top": {"distance_from_the_lowest_site_Å": 6.5, "film's_bonds_changed_since_then": {"broken": {"Na–O": 11}, "made": {"Na–O": 15}}, "neighbours_Å": "O 2.15, O 2.60, Si 2.85, Na 2.96", "guest's_Bader_charge_e": 0.76, "cell's_moment_μB": 0.0, "guest's_Hirshfeld_moment_μB": 0.03, "highest_filled_level": {"over_the_film's_valence_edge_eV": 1.18, "share_on_the_guest": 0.49}, "lowest_empty_level": {"over_the_film's_valence_edge_eV": 2.34, "share_on_the_guest": 0.54}, "film's_strain_energy_eV": 1.98, "atoms_within_3.6_Å_of_the_guest_xyz": "O -2.09 -0.02 -0.50; O 1.30 2.24 -0.24; O 1.84 -1.86 -1.02; Si 1.53 -0.88 -2.24; Na 0.12 -0.07 2.96; O 1.99 0.72 -2.17; O -1.78 -2.36 1.46; O 0.12 -1.15 -3.10; Si -2.86 0.49 -1.80; Na 2.57 -1.93 1.26; Si 2.22 2.19 -1.59; Si 1.11 3.13 1.17; O 1.54 2.12 2.36; Na -3.28 -0.46 1.22; O -1.79 0.81 -2.98"}, "hops": [{"top_eV": 1.32, "neighbours_at_the_top_Å": "O 2.17, O 2.21, Na 2.91, Na 3.15, Na 3.72", "next_site_eV": 0.61, "neighbours_there_Å": "O 2.23, O 2.36, O 2.57, Na 3.01, Na 3.06, Na 3.25, Na 3.49", "guest_moves_Å": 1.6, "film's_largest_move_Å": 3.9, "lesser_sites_passed": 2}, {"top_eV": 1.28, "neighbours_at_the_top_Å": "O 2.25, O 2.33, Na 2.95, Na 3.01, Na 3.34, Na 3.44", "next_site_eV": 0.35, "neighbours_there_Å": "O 2.21, O 2.29, O 2.61, Na 3.04, Na 3.25", "guest_moves_Å": 2.6, "film's_largest_move_Å": 2.1, "lesser_sites_passed": 2}, {"top_eV": 0.73, "neighbours_at_the_top_Å": "O 2.25, O 2.28, O 2.65, Na 3.10, Na 3.12, Na 3.67", "next_site_eV": 0.37, "neighbours_there_Å": "O 2.27, O 2.37, O 2.43, Na 3.09, Na 3.19", "guest_moves_Å": 2.5, "film's_largest_move_Å": 2.8, "lesser_sites_passed": 5}, {"top_eV": 2.1, "neighbours_at_the_top_Å": "O 2.15, O 2.60, Si 2.85, Na 2.96", "next_site_eV": 0.48, "neighbours_there_Å": "O 2.29, O 2.32, O 2.52, Na 2.88, Na 3.09", "guest_moves_Å": 2.5, "film's_largest_move_Å": 1.9, "lesser_sites_passed": 1}, {"top_eV": 1.14, "neighbours_at_the_top_Å": "O 2.16, O 2.26, Na 3.25, Na 3.35", "next_site_eV": 0.14, "neighbours_there_Å": "O 2.22, O 2.33, Na 2.97, Na 3.20", "guest_moves_Å": 2.2, "film's_largest_move_Å": 2.3, "lesser_sites_passed": 2}, {"top_eV": 1.84, "neighbours_at_the_top_Å": "O 2.20, O 2.20, Na 2.86, Na 3.06, Na 3.29", "next_site_eV": 0.97, "neighbours_there_Å": "O 2.29, O 2.33, O 2.54, O 2.73", "guest_moves_Å": 3.8, "film's_largest_move_Å": 3.2, "lesser_sites_passed": 5}], "film's_bonds_changed_at_the_end": {"broken": {"Na–O": 18}, "made": {"Na–O": 21}}, "lasting_change_in_the_film_eV": 0.92}}, "cell 2": {"search": "121 pulls and 4 bands met 88 sites and 6 converged saddles, in 5,086 force calls, of which the last 3,936 gained little or nothing.", "barrier_eV": {"r²SCAN": 2.39, "r²SCAN+rVV10": 2.33, "PBEsol": 2.36, "HSE06": 2.53, "DD-PBE0": 2.53}, "r²SCAN": {"lowest_site": {"film's_bonds_changed": {"broken": {"Na–O": 3}, "made": {"Na–O": 4}}, "neighbours_Å": "O 2.30, O 2.41, O 2.53", "guest's_Bader_charge_e": 0.68, "cell's_moment_μB": 0, "highest_filled_level": {"over_the_film's_valence_edge_eV": 1.56, "share_on_the_guest": 0.6}, "lowest_empty_level": {"over_the_film's_valence_edge_eV": 3.26, "share_on_the_guest": 0.51}, "film's_strain_energy_eV": 1.44, "atoms_within_3.6_Å_of_the_guest_xyz": "O -1.13 1.08 -1.69; O 1.75 -0.41 -1.61; O -0.97 0.36 2.31; Na 2.56 1.35 -0.62; Na -1.65 -1.13 -2.27; Na -0.29 2.54 1.87; O 3.00 -0.96 1.65; Si -1.91 2.48 -1.73; Si 1.56 -0.66 -3.17"}, "highest_top": {"distance_from_the_lowest_site_Å": 6.9, "film's_bonds_changed_since_then": {"broken": {"Na–O": 9}, "made": {"Na–O": 6}}, "neighbours_Å": "O 2.43, O 2.44, O 2.51", "guest's_Bader_charge_e": 0.79, "cell's_moment_μB": 0.0, "highest_filled_level": {"over_the_film's_valence_edge_eV": 1.18, "share_on_the_guest": 0.64}, "lowest_empty_level": {"over_the_film's_valence_edge_eV": 2.48, "share_on_the_guest": 0.59}, "film's_strain_energy_eV": 1.11, "atoms_within_3.6_Å_of_the_guest_xyz": "O -0.69 -2.31 0.31; O 1.43 0.22 -1.97; O -1.36 -0.52 2.04; O 0.21 -2.01 -2.04; O -1.03 2.01 -2.03; Si -1.36 -2.17 1.83; Si -0.95 -2.86 -1.26; Si 0.74 -0.88 -3.08; O 0.82 0.30 3.19; O 1.68 2.75 -1.16; Si -0.76 0.23 3.39; Si 2.00 1.74 -2.40"}, "hops": [{"top_eV": 0.6, "neighbours_at_the_top_Å": "O 2.35, O 2.38, Na 3.02, Na 3.17", "next_site_eV": 0.4, "neighbours_there_Å": "O 2.31, O 2.32, O 2.61, Na 3.26, Na 3.53", "guest_moves_Å": 2.0, "film's_largest_move_Å": 3.0}, {"top_eV": 1.57, "neighbours_at_the_top_Å": "O 2.41, O 2.50, Na 3.22, Na 3.72", "next_site_eV": 1.85, "neighbours_there_Å": "O 2.45, O 2.46, O 2.58, O 2.69, Na 3.31, Na 3.39", "guest_moves_Å": 4.1, "film's_largest_move_Å": 1.9, "lesser_sites_passed": 1}, {"top_eV": 2.39, "neighbours_at_the_top_Å": "O 2.43, O 2.44, O 2.51", "next_site_eV": 1.62, "neighbours_there_Å": "O 2.40, O 2.45, O 2.48, Na 3.71", "guest_moves_Å": 2.2, "film's_largest_move_Å": 1.1}, {"top_eV": 1.86, "neighbours_at_the_top_Å": "O 2.19, O 2.40, Na 3.16", "next_site_eV": 0.54, "neighbours_there_Å": "O 2.33, O 2.42, O 2.44, Na 3.12, Na 3.16", "guest_moves_Å": 3.0, "film's_largest_move_Å": 1.9, "lesser_sites_passed": 1}], "film's_bonds_changed_at_the_end": {"broken": {"Na–O": 11}, "made": {"Na–O": 8}}, "lasting_change_in_the_film_eV": 0.09}}}, "doubts": ["Some of these results are doubtful; see the notes after them."], "notes_on_the_results": {"doubts": ["In cell 1 the guest leaves the film damaged, so a lower way probably exists, which may be a collective one."]}, "run_times": ["further relaxations at one charge, in r²SCAN at the searches' cutoff, in our DFT code, 2 runs (109 atoms): 79 s each on one H100.", "a stretch of the search for hops, in r²SCAN at the searches' cutoff, in our DFT code, 3 runs (109 atoms): 310 to 500 s each on one H100.", "searches for saddles and their ends with a learned potential, and not DFT, 2 runs (109 atoms): 285 to 289 s each on one shared H100.", "saddles from proposed paths, in r²SCAN at the searches' cutoff, in our DFT code (109 atoms): 224 s on one H100.", "bands that could complete a lower chain, in r²SCAN at the searches' cutoff, in our DFT code, 2 runs (109 atoms): 35 to 51 s each on one H100.", "single points in r²SCAN, with the search for lower states, in our DFT code, 8 runs (108 to 109 atoms): 90 to 1,591 s each on 8 vCPUs (AMD EPYC 9755).", "single points in r²SCAN, then r²SCAN+rVV10, then PBEsol, with the search for lower states, in our DFT code, 4 runs (109 atoms): 243 to 623 s each on 8 vCPUs (AMD EPYC 9755).", "single points in HSE06, then DD-PBE0, with the search for lower states, in our DFT code, 4 runs (109 atoms): 44 to 61 s each on one H100.", "relaxations of the film with the guest taken out, in r²SCAN at the searches' cutoff, in our DFT code, 2 runs (108 atoms): 471 to 482 s each on 4 vCPUs (AMD EPYC 9755)."]}